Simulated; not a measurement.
{"formula": "K6MnS4", "space_group": "P6_3mc", "property": "orbital make-up of the electronic states", "method": {"name": "r²SCAN+rVV10, with Löwdin's projections of the states", "program": "our DFT code", "known_error": "In our tests on 61 crystals, our DFT code and VASP agreed within 0.05 eV on a centre and 1 point on a share nine times in ten, but another choice of orbitals often changes a share by 10 to 60% of itself, and typically moves a centre by 0.1 eV, or by 0.3 for an early metal's d and 0.7 for a metal's p."}, "notes": ["Our DFT code projects the states on free atoms' orbitals, made orthogonal by Löwdin's method, and our own script averages over energy, so counts and shares are approximate.", "A shell's centre is the mean energy of the middle 80% of its filled states, over all its element's atoms, and its marks are the means around their 10% and 90% points. Its count includes its share of the bonds, so a formally empty shell has one too.", "Energies are from the valence-band top, and states are counted down to −12 eV, or −17 for K 3p and S 3p. A shell may have gaps between its marks, so its centre is a mean and needn't be a level. Weight in a distant band can pull a mark far out, and the centre too.", "The shares of the highest filled and the lowest empty state are means over any states that are degenerate with them. Those within 0.3 eV can differ, since a flatter band nearby can outweigh that state.", "The remaining notes are on the crystal's structure and ground state.", "Without a U, the gap in r²SCAN+rVV10 of a compound with moments on an open d shell can be several times too narrow.", "r²SCAN+rVV10 can choose the wrong magnetic order, or give one to a crystal that really has none."], "caution": "Some of these results are doubtful; see the notes after them.", "values": {"filled_shells": {"K 3p": {"electrons_per_atom": 6.0, "centre_eV": -13.81, "lower_mark_eV": -14.1, "upper_mark_eV": -13.6}, "Mn 3d": {"electrons_per_atom": 5.4, "centre_eV": -2.06, "lower_mark_eV": -2.9, "upper_mark_eV": -0.1}, "S 3p": {"electrons_per_atom": 5.4, "centre_eV": -1.51, "lower_mark_eV": -2.7, "upper_mark_eV": -0.5}}, "shares_within_0.3_eV_of_the_valence_band_top_percent": {"S 3p": 61, "Mn 3d": 31, "the rest": 8}, "shares_within_0.3_eV_of_the_conduction_band_bottom_percent": {"S 3p": 6, "Mn 3d": 2, "the rest": 92}, "shares_of_the_highest_filled_state_percent": {"S 3p": 66, "Mn 3d": 29, "the rest": 5}, "shares_of_the_lowest_empty_state_percent": {"S 3p": 2, "the rest": 98}}, "structure": {"cell": {"a": 9.815, "c": 7.583}, "sites": [["K", "6c", 0.1467, 0.8533, 0], ["K", "6c", 0.4717, 0.5283, 0.3199], ["Mn", "2b", "1/3", "2/3", 0.704], ["S", "2b", "1/3", "2/3", 0.0272], ["S", "6c", 0.196, 0.804, 0.6048]], "relaxed_in": "r²SCAN+rVV10", "starting_structure": "a measured one from the Crystallography Open Database"}, "ground_state": {"method": "r²SCAN+rVV10", "program": "our DFT code", "energy_above_hull_meV_per_atom": 0, "magnetic_order": "antiferromagnetic"}, "notes_on_the_results": {"notes": ["The highest energy at which K 3p holds most of the states is −13.53 eV, and the next band begins 1.95 eV above that.", "The rest of the states lies in shells that aren't named, such as most elements' outer s, or in no orbital, as between the atoms. At the conduction-band bottom it is so large that the named shells are a poor description. Most metals' empty p shells aren't projected on, so their neighbours' counts and shares take in part of that weight."]}, "run_times": {"this_property": ["Our DFT code, r²SCAN+rVV10 single point with density of states (22 atoms, 36 k-points, 392-point k-mesh for the density of states, spin-polarised): 2.3 min on 16 vCPUs (AMD EPYC)."]}}